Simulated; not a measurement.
{"formula": "Nb4MoSe9S", "space_group": "R3m", "property": "relaxed structure and formation energy", "method": {"name": "r²SCAN+rVV10", "program": "dft", "known_error": "On layered crystals in our tests, it missed measured formation enthalpies by 0.08 eV per atom and volumes by 1.9% on average. Its competing phases and elements may have used any of our builds. Put on one zero, their energies agreed within 0.13 meV per atom in nine of ten, but about one magnetic run in fifty ended in another state."}, "notes": ["The hull is built from a list of measured and predicted phases of these elements, in the same method. Most of those were relaxed by a learned potential and then loosely by DFT, which in a few left the potential's cell as it was.", "In our tests the cohesive energies of 22 transition metals missed by 0.4 eV per atom on average, and a compound carries its elements' errors in proportion.", "The states at the Fermi level are averaged over about 0.1 eV.", "A label such as Nb1 counts that element's sites, in the structure's order.", "The formation energy is relative to bcc Nb, bcc Mo, trigonal Se and orthorhombic S₈.", "Our list of phases has no other structure of this formula, so none was compared.", "r²SCAN+rVV10 can give a metal moments that are too large, or that the real one lacks, and can choose the wrong order."], "caution": "Some of these results are doubtful; see the notes after them.", "structure": {"cell": {"a": 3.427, "c": 96.313}, "sites": [["Nb", "3a", 0, 0, 0], ["Nb", "3a", 0, 0, 0.2], ["Nb", "3a", 0, 0, 0.4008], ["Nb", "3a", 0, 0, 0.7987], ["Mo", "3a", 0, 0, 0.6001], ["Se", "3a", 0, 0, 0.05], ["Se", "3a", 0, 0, 0.085], ["Se", "3a", 0, 0, 0.25], ["Se", "3a", 0, 0, 0.2836], ["Se", "3a", 0, 0, 0.4832], ["Se", "3a", 0, 0, 0.6492], ["Se", "3a", 0, 0, 0.6842], ["Se", "3a", 0, 0, 0.8492], ["Se", "3a", 0, 0, 0.8841], ["S", "3a", 0, 0, 0.4498]], "relaxed_in": "r²SCAN+rVV10", "before_relaxation": {"source": "a calculated one, made by putting other elements into a structure from the Materials Project or the Crystallography Open Database and relaxing it with the learned potential PET-OMat", "space_group": "R3m", "cell": {"a": 3.44, "c": 103.481}, "sites": [["Nb", "3a", 0, 0, 0], ["Nb", "3a", 0, 0, 0.1968], ["Nb", "3a", 0, 0, 0.3999], ["Nb", "3a", 0, 0, 0.7945], ["Mo", "3a", 0, 0, 0.5968], ["Se", "3a", 0, 0, 0.0502], ["Se", "3a", 0, 0, 0.083], ["Se", "3a", 0, 0, 0.2477], ["Se", "3a", 0, 0, 0.2792], ["Se", "3a", 0, 0, 0.4779], ["Se", "3a", 0, 0, 0.6502], ["Se", "3a", 0, 0, 0.6831], ["Se", "3a", 0, 0, 0.847], ["Se", "3a", 0, 0, 0.8799], ["S", "3a", 0, 0, 0.4467]]}}, "values": {"formation_energy_eV_per_atom": -0.969, "energy_above_hull_meV_per_atom": 12, "cohesive_energy_eV_per_atom": 5.0, "band_gap_eV": 0.0, "states_at_fermi_level_per_eV_per_atom": 0.33, "unenhanced_sommerfeld_coefficient_mJ_per_K2_per_mol_of_atoms": 0.78, "density_g_per_cm3": 6.16, "volume_Å3_per_atom": 21.77, "magnetic_order": "ferromagnetic", "kind_of_order_is_decided_in_this_method": false, "net_moment_μB_per_formula_unit": 3.5, "dimensions_of_bonding": 2, "is_polar": true, "nearest_neighbours_Å": {"Nb–S": 2.48, "Mo–Se": 2.55, "Nb–Se": 2.6}, "neighbours": {"Nb1, Nb2 and Nb3": "6 Se at 2.60 Å and 6 Nb at 3.43 Å [NbSe₆ trigonal prism]", "Nb4": "3 S at 2.48 Å, 3 Se at 2.62 Å and 6 Nb at 3.43 Å [NbS₃Se₃ trigonal prism]", "Mo": "6 Se (3 at 2.55 and 3 at 2.56 Å) [MoSe₆ trigonal prism]", "Se1, Se2, Se5, Se6, Se7, Se8 and Se9": "3 Nb at 2.60 to 2.62 Å", "Se3 and Se4": "3 Mo at 2.55 to 2.56 Å", "S": "3 Nb at 2.48 Å"}, "shortest_distances_of_other_pairs_Å": {"Mo–Mo": 3.43}, "lowest_mixture_of_other_formulas": [{"formula": "NbSe2", "space_group": "P6_3/mmc", "share_of_atoms": 0.747, "formation_energy_eV_per_atom": -1.009, "structure_is_from": "the Materials Project"}, {"formula": "Mo3Se4S2", "space_group": "Cmcm", "share_of_atoms": 0.2, "formation_energy_eV_per_atom": -0.834, "structure_is_from": "our own calculations"}, {"formula": "Nb3S5", "space_group": "P1", "share_of_atoms": 0.036, "formation_energy_eV_per_atom": -1.335, "structure_is_from": "the Materials Project"}, {"formula": "NbSe3", "space_group": "P2_1/m", "share_of_atoms": 0.018, "formation_energy_eV_per_atom": -0.801, "structure_is_from": "the Materials Project"}], "energy_above_that_mixture_meV_per_atom": 12}, "notes_on_the_results": {"notes": ["DFT reaches this structure both by itself and after a learned potential has taken the relaxation's first steps. No distortion of lower symmetry was looked for, except any that an order of spins or orbitals brings, so the crystal may be unstable against one.", "Another state ties with parallel spins, which are shown by convention.", "The crystal's relaxation moved far from the starting structure.", "Through their 6 Se, Nb1 to Nb3 each share edges with 6 Nb. Through its 3 Se and 3 S, Nb4 shares edges with 6 Nb. Through its 6 Se, Mo shares edges with 6 Mo.", "The strongest bonds, judged by their lengths, form layers, and the shortest contact between those is Se–S at 3.62 Å.", "The magnetic order is undecided, since the lowest states are too close to rank with confidence."]}, "run_times": {"relaxation_and_ground_state": ["The learned potential PET-MAD, first guess at the structure, which DFT may not use (15 atoms): 12 s on 4 vCPUs (AMD EPYC).", "r²SCAN+rVV10 single point, 3 runs (15 atoms): from 17 s (100 k-points, light settings) to 36 s (49 k-points, spin-polarised) on 4 vCPUs (AMD EPYC), summing to 85 s.", "r²SCAN+rVV10 single point, 38 runs (spin-polarised, light settings): from 9 s (15 atoms, 100 k-points) to 2.3 min (30 atoms, 100 k-points) on 16 vCPUs (AMD EPYC), summing to 29 min.", "r²SCAN+rVV10 relaxation, 9 runs (spin-polarised): from 11 s (15 atoms, 64 k-points, 2 steps) to 3.0 min (30 atoms, 256 k-points, 5 steps) on 16 vCPUs (AMD EPYC), summing to 9.4 min.", "r²SCAN+rVV10 single point, 2 runs (30 atoms, 50 k-points, spin-polarised, light settings): 20 to 26 min each on 16 vCPUs (AMD EPYC).", "r²SCAN+rVV10 single point with band energies (15 atoms, 512 k-points, bands at 91 k-points, spin-polarised): 84 s on 16 vCPUs (AMD EPYC).", "Together these used 23 vCPU-hours."]}}